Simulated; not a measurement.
{"formula": "TaSbO4", "space_group": "Pnna", "property": "electric field gradients and quadrupole couplings", "method": {"name": "r²SCAN", "program": "dft", "known_error": "In our tests on 74 crystals, 83 quadrupole couplings of various elements lay typically 10% from the measured ones, and within 25% four times in five, though small ones can be far off."}, "notes": ["The gradients are for atoms at rest. Vzz is the tensor's principal value of largest size. A coupling is the size of eQVzz/h, for the isotope's tabulated quadrupole moment Q (Stone, IAEA, INDC(NDS)-0833, 2021). A site's number counts its element's sites in the structure's order.", "Spin–orbit coupling is left out, which can move the gradients at and beside Ta and Sb. In our tests it moved some heavy elements' by next to nothing, and Bi's in Bi₂Se₃ by over half.", "The remaining notes are on the crystal's structure and ground state.", "In a wide-gap oxide of Ti, V, Nb, Ta, Mo or W, the gap in r²SCAN is typically 0 to 15% below the measured edge of absorption, by our tests."], "caution": "Some of these results are doubtful; see the notes after them.", "structure": {"cell": {"a": 5.56, "b": 11.886, "c": 4.97}, "sites": [["Ta", "4d", 0.1236, 0.25, 0.25], ["Sb", "4c", 0.25, 0, 0.6958], ["O", "8e", 0.0808, 0.0948, 0.4165], ["O", "8e", 0.1513, 0.6991, 0.5076]], "relaxed_in": "r²SCAN", "starting_structure": "a calculated one from the Materials Project"}, "values": {"sites": {"Ta": {"Vzz_1e21_V_per_m2": 27.6, "asymmetry": 0.26, "isotope": "181Ta", "quadrupole_coupling_size_MHz": 2119, "highest_NQR_line_MHz": 451}, "Sb": {"Vzz_1e21_V_per_m2": -33.7, "asymmetry": 0.36, "Vzz_axis": "along c", "isotope": "121Sb", "quadrupole_coupling_size_MHz": 443, "highest_NQR_line_MHz": 130}, "O1": {"Vzz_1e21_V_per_m2": -6.8, "asymmetry": 0.9, "isotope": "17O", "quadrupole_coupling_size_MHz": 4.21, "highest_NQR_line_MHz": 1.13}, "O2": {"Vzz_1e21_V_per_m2": -1.84, "asymmetry": 0.53, "isotope": "17O", "quadrupole_coupling_size_MHz": 1.14, "highest_NQR_line_MHz": 0.325}}}, "ground_state": {"method": "r²SCAN", "program": "dft", "energy_above_hull_meV_per_atom": 0, "magnetic_order": "none"}, "notes_on_the_results": {"notes": ["By Löwdin's projections, Sb's p orbital along the axis of Vzz holds 0.78 electrons, and the two across it 0.49 each on average. These counts move charge from anions to cations, so they compare only between sites with like neighbours, and to about 0.03 electron. They can explain a change of tens of percent in a gradient, but no smaller one.", "Where the asymmetry is near 1, Vzz's sign and axis say little."]}, "run_times": {"this_property": ["r²SCAN single point with electric field gradients (24 atoms, 120 k-points): 23 s on 4 vCPUs (AMD EPYC).", "r²SCAN single point (24 atoms, 120 k-points): 35 s on 4 vCPUs (AMD EPYC).", "Together these used 3.9 vCPU-minutes."]}}